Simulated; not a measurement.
{"formula": "MgIn12Sn6", "space_group": "R-3", "property": "orbital make-up of the electronic states", "method": {"name": "r²SCAN, with Löwdin's projections of the states", "program": "our DFT code", "known_error": "In our tests on 61 crystals, our DFT code and VASP agreed within 0.05 eV on a centre and 1 point on a share nine times in ten, but another choice of orbitals often changes a share by 10 to 60% of itself, and typically moves a centre by 0.1 eV, or by 0.3 for an early metal's d and 0.7 for a metal's p."}, "notes": ["Our DFT code projects the states on free atoms' orbitals, made orthogonal by Löwdin's method, and our own script averages over energy, so counts and shares are approximate.", "A shell's centre is the mean energy of the middle 80% of its filled states, over all its element's atoms, and its marks are the means around their 10% and 90% points. Its count includes its share of the bonds, so a formally empty shell has one too.", "Energies are from the Fermi level, and states are counted down to −17 eV. A shell may have gaps between its marks, so its centre is a mean and needn't be a level. Weight in a distant band can pull a mark far out, and the centre too.", "Densities of states are of both spins, and are converged to about 5%, except beside narrow peaks and in dips. Those at the Fermi level are averaged over about 0.1 eV, so beside a steep edge they take in its tail.", "The rest of the states lies in shells that aren't named, such as most elements' outer s, or in no orbital, as between the atoms. Most metals' empty p shells aren't projected on, so their neighbours' counts and shares take in part of that weight.", "These states are calculated without spin–orbit coupling, which would split In 5p and Sn 5p.", "The remaining notes are on the crystal's structure and ground state.", "r²SCAN puts grey tin, the reference for Sn, about 0.1 eV per atom too far below white tin, the metal (against the real difference in Mehl et al., arXiv:2010.07168). So a metal's formation energy can be about 0.1 eV too high for each Sn atom, as our fit to measured intermetallics also finds, with a wide scatter. That changes its energy above the hull only where elemental Sn is a competing phase."], "caution": "The crystal's structure or ground state is in some doubt; see the notes after the results.", "values": {"filled_shells": {"In 5s": {"electrons_per_atom": 1.3, "centre_eV": -4.79, "lower_mark_eV": -8.4, "upper_mark_eV": -1.2}, "In 5p": {"electrons_per_atom": 1.8, "centre_eV": -3.56, "lower_mark_eV": -8.2, "upper_mark_eV": -0.6}, "Sn 5s": {"electrons_per_atom": 1.6, "centre_eV": -6.76, "lower_mark_eV": -9.7, "upper_mark_eV": -2.1}, "Sn 5p": {"electrons_per_atom": 2.5, "centre_eV": -2.92, "lower_mark_eV": -7.3, "upper_mark_eV": -0.6}}, "states_at_the_fermi_level_per_eV_per_atom": 0.46, "mean_states_per_eV_per_atom_in_ranges_from_the_fermi_level": {"−1.5 to 0 eV": 0.45, "−0.3 to 0 eV": 0.44, "0 to 0.3 eV": 0.46, "0 to 1.5 eV": 0.48}, "shares_at_the_fermi_level_percent": {"In 5p": 44, "Sn 5p": 30, "In 5s": 17, "Sn 5s": 5, "the rest": 4}, "states_at_the_fermi_level_per_eV_per_atom_of_its_element": {"In 5s": 0.12, "In 5p": 0.32, "Sn 5s": 0.076, "Sn 5p": 0.43}}, "structure": {"cell": {"a": 14.716, "c": 8.31}, "sites": [["Mg", "3a", 0, 0, 0], ["In", "18f", 0.0413, 0.2417, 0.0273], ["In", "18f", 0.038, 0.4433, 0.1105], ["Sn", "18f", 0.0706, 0.1437, 0.7031]], "relaxed_in": "r²SCAN", "starting_structure": "a calculated one from the Alexandria database"}, "ground_state": {"method": "r²SCAN", "program": "our DFT code", "energy_above_hull_meV_per_atom": 91, "magnetic_order": "none"}, "notes_on_the_results": {"notes": ["Within 1.5 eV of the Fermi level the density of states, per eV and atom and averaged over about 0.1 eV, is highest (0.52) at +1.45 eV. Within 1.5 eV of the Fermi level it is lowest (0.42) at −0.55 eV.", "The remaining notes are on the crystal's structure and ground state.", "The crystal's relaxation moved far from the starting structure."]}, "run_times": {"this_property": ["Our DFT code, r²SCAN single point with density of states (19 atoms, 5×5×5 k-mesh, 10×10×10 k-mesh for the density of states): 2.2 min on 16 vCPUs (Intel Xeon)."]}}